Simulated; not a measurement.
{"formula": "CaMgSiO4", "space_group": "Pnma", "property": "relaxed structure and ground state", "method": {"name": "LAK", "program": "VASP 6.6.1", "in_general": "The crystal is relaxed with density functional theory in VASP, a plane-wave PAW code, using LAK, a meta-GGA functional, with spin. DFT starts from a learned potential's guess (PET-MAD or PET-OMat) where that lies near the starting structure, and from the starting structure too where the guess goes far. A few collinear magnetic orders are tried wherever a moment survives, and the relaxation keeps the starting symmetry unless such an order lowers it. All this is at 0 K, for perfectly ordered crystals, without zero-point energy, spin–orbit coupling, a Hubbard U or long-range dispersion forces. VASP gives the energies, forces and stresses, and our own optimiser moves the atoms and the cell, with the stress corrected for the finite cutoff."}, "values": {"volume_Å3_per_atom": 12.2, "density_g_per_cm3": 3.04, "formation_energy_eV_per_atom": -3.216, "band_gap_eV": 5.45, "least_direct_gap_eV": 5.45, "magnetic_order": "none"}, "structure": {"cell": {"a": 11.111, "b": 6.378, "c": 4.819}, "sites": [["Ca", "4c", 0.2233, 0.25, 0.4767], ["Mg", "4a", 0, 0, 0], ["Si", "4c", 0.4192, 0.25, 0.91], ["O", "4c", 0.0513, 0.25, 0.7491], ["O", "4c", 0.4233, 0.25, 0.2452], ["O", "8d", 0.1466, 0.5452, 0.2712]], "relaxed_in": "LAK", "starting_structure": "a measured one from the Crystallography Open Database", "before_relaxation": {"space_group": "Pnma", "cell": {"a": 11.11, "b": 6.389, "c": 4.828}, "sites": [["Ca", "4c", 0.2232, 0.25, 0.4775], ["Mg", "4a", 0, 0, 0], ["Si", "4c", 0.4184, 0.25, 0.911], ["O", "4c", 0.051, 0.25, 0.746], ["O", "4c", 0.4223, 0.25, 0.2457], ["O", "8d", 0.1475, 0.5457, 0.2733]]}}, "measured": ["Measured at an unlisted temperature: a = 11.110 Å, b = 6.389 Å and c = 4.828 Å (Pilati et al., Acta Crystallographica B, 1995; COD 2101344). The relaxed volume is 0.3% smaller. In the measured cell, the relaxed fractional coordinates put every atom within 0.02 Å of its measured place."], "notes_on_the_results": {"notes": ["Relaxed CaMgSiO₄: space group Pnma, 28 atoms in the primitive cell, 12.20 Å³ per atom, 3.04 g/cm³", "Neighbours: Ca has 6 O at 2.29 to 2.49 Å [CaO₆ octahedron, angles 66 to 110°]. Mg has 6 O (2 at 2.08, 2 at 2.11 and 2 at 2.19 Å) [MgO₆ octahedron, angles 75 to 105°]. Si has 4 O (1 at 1.62, 2 at 1.64 and 1 at 1.66 Å) [SiO₄ tetrahedron, angles 102 to 116°]. O1 has 1 Si at 1.66 Å, 2 Mg at 2.08 Å and 1 Ca at 2.32 Å. O2 has 1 Si at 1.62 Å, 2 Mg at 2.19 Å and 1 Ca at 2.49 Å. O3 has 1 Si at 1.64 Å, 1 Mg at 2.11 Å and 2 Ca at 2.29 and 2.41 Å. The shortest Mg–Si distance is 2.69 Å, Ca–Si 3.02 Å, Mg–Mg 3.19 Å, Ca–Mg 3.47 Å and Si–Si 3.76 Å.", "Formation energy: −3.216 eV per atom, from fcc Ca (space group Fm-3m), hcp Mg (space group P6_3/mmc), Si (space group Fd-3m) and O₂ molecules.", "Magnetism: no moments survive from a start with parallel spins.", "Band gap (LAK): 5.45 eV, direct, at Γ."]}, "run_times": {"this_calculation": ["VASP, LAK single point (28 atoms, 18 k-points, spin-polarised, light settings): 6.7 min on 4 vCPUs (Intel Xeon).", "VASP, LAK single point (28 atoms, 60 k-points): 4.5 min on 16 vCPUs (AMD EPYC).", "The learned potential PET-OMat, finite-difference Hessian to precondition DFT's relaxation (28 atoms): 14 s on 4 vCPUs (AMD EPYC).", "VASP, LAK relaxation (28 atoms, 18 k-points, 3 steps): 5.8 min on 16 vCPUs (AMD EPYC).", "VASP, LAK single point with band energies (28 atoms, 24 k-points, bands at 78 k-points): 12 min on 16 vCPUs (AMD EPYC).", "Together these used 6.5 vCPU-hours."]}}